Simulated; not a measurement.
{"formula": "Cs3InO3", "space_group": "C2/m", "property": "orbital make-up of the electronic states", "method": {"name": "r²SCAN+rVV10, with Löwdin's projections of the states", "program": "our DFT code", "known_error": "In our tests on 61 crystals, our DFT code and VASP agreed within 0.05 eV on a centre and 1 point on a share nine times in ten, but another choice of orbitals often changes a share by 10 to 60% of itself, and typically moves a centre by 0.1 eV, or by 0.3 for an early metal's d and 0.7 for a metal's p."}, "notes": ["Our DFT code projects the states on free atoms' orbitals, made orthogonal by Löwdin's method, and our own script averages over energy, so counts and shares are approximate.", "A shell's centre is the mean energy of the middle 80% of its filled states, over all its element's atoms, and its marks are the means around their 10% and 90% points. Its count includes its share of the bonds, so a formally empty shell has one too.", "What a shell has below the lowest energy that is counted, as in the 2s bands of N, O and F, is left out, so its count can be short.", "Energies are from the valence-band top, and states are counted down to −12 eV, or −17 for Cs 5p and In 5s. A shell may have gaps between its marks, so its centre is a mean and needn't be a level. Weight in a distant band can pull a mark far out, and the centre too.", "The shares of the highest filled and the lowest empty state are means over any states that are degenerate with them. Those within 0.3 eV can differ, since a flatter band nearby can outweigh that state.", "The empty d shell of Cs isn't projected on, so the other atoms' shares take in part of that weight.", "These states are calculated without spin–orbit coupling, which would split Cs 5p and In 5p.", "The remaining notes are on the crystal's structure and ground state.", "The gap in r²SCAN+rVV10 is typically 20 to 30% too narrow, by our tests."], "caution": "Some of these results are doubtful; see the notes after them.", "structure": {"cell": {"a": 7.877, "b": 12.226, "c": 7.329, "beta": 102.77}, "sites": [["Cs", "4g", 0, 0.1984, 0], ["Cs", "4h", 0, 0.2621, 0.5], ["Cs", "4i", 0.3655, 0, 0.1558], ["In", "4i", 0.1712, 0, 0.6514], ["O", "4i", 0.0996, 0, 0.3537], ["O", "8j", 0.2063, 0.3622, 0.2288]], "relaxed_in": "r²SCAN+rVV10", "starting_structure": "a calculated one from the Open Quantum Materials Database"}, "values": {"filled_shells": {"Cs 5p": {"electrons_per_atom": 5.9, "centre_eV": -7.72, "lower_mark_eV": -8.5, "upper_mark_eV": -7.0}, "In 5s": {"electrons_per_atom": 0.7, "centre_eV": -4.25, "lower_mark_eV": -13.0, "upper_mark_eV": -3.1}, "In 5p": {"electrons_per_atom": 0.9, "centre_eV": -1.95, "lower_mark_eV": -6.3, "upper_mark_eV": -0.9}, "O 2p": {"electrons_per_atom": 5.2, "centre_eV": -0.81, "lower_mark_eV": -2.8, "upper_mark_eV": -0.1}}, "shares_within_0.3_eV_of_the_valence_band_top_percent": {"O 2p": 92, "the rest": 7}, "shares_within_0.3_eV_of_the_conduction_band_bottom_percent": {"O 2p": 16, "In 5s": 10, "In 5p": 1, "the rest": 73}, "shares_of_the_highest_filled_state_percent": {"O 2p": 94, "the rest": 6}, "shares_of_the_lowest_empty_state_percent": {"O 2p": 14, "In 5s": 8, "In 5p": 1, "the rest": 77}}, "ground_state": {"method": "r²SCAN+rVV10", "program": "our DFT code", "energy_above_hull_meV_per_atom": 8, "magnetic_order": "none"}, "notes_on_the_results": {"notes": ["The highest energy at which Cs 5p holds most of the states is −6.76 eV, and the next band begins 2.75 eV above that.", "The rest of the states lies in shells that aren't named, such as most elements' outer s, or in no orbital, as between the atoms. At the conduction-band bottom it is so large that the named shells are a poor description. Most metals' empty p shells aren't projected on, so their neighbours' counts and shares take in part of that weight.", "The remaining notes are on the crystal's structure and ground state.", "The crystal lies 8 meV per atom above another structure of this formula, one from the Materials Project in space group P2_1/c."]}, "run_times": {"this_property": ["Our DFT code, r²SCAN+rVV10 single point with density of states (14 atoms, 4×4×4 k-mesh, 648-point k-mesh for the density of states): 44 s on 16 vCPUs (Intel Xeon)."]}}